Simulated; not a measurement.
{"formula": "MgCoSnF6", "space_group": "P312", "property": "altermagnetism and spin splitting", "method": {"name": "r²SCAN+U (U = 2.3 eV on Co)", "program": "dft", "known_error": "Its classing of a given order agreed with a second analysis for all 137 antiferromagnets in our tests, so it is as sure as the calculated order and structure."}, "notes": ["These values belong to the calculated collinear order, which may well not be the real one, and another order would have others.", "The values leave out spin–orbit coupling.", "The remaining notes are on the crystal's structure and ground state.", "In our tests on five chlorides and bromides, the gap in r²SCAN with a U was up to 1.5 eV too narrow. We have tested no fluoride, whose gap may be several eV too narrow.", "r²SCAN+U can choose the wrong magnetic order, or give one to a crystal that really has none."], "caution": "The crystal's structure or ground state is in some doubt; see the notes after the results.", "structure": {"cell": {"a": 5.324, "c": 5.084}, "sites": [["Mg", "1a", 0, 0, 0], ["Co", "1c", "1/3", "2/3", 0], ["Sn", "1f", "2/3", "1/3", 0.5], ["F", "6l", 0.0241, 0.3256, 0.7878]], "relaxed_in": "r²SCAN+U (U = 2.3 eV on Co)", "starting_structure": "a calculated one from the Alexandria database"}, "values": {"is_altermagnet": false, "largest_spin_moment_within_a_sphere_μB": 2.65}, "ground_state": {"method": "r²SCAN+U", "program": "dft", "energy_above_hull_meV_per_atom": 65, "magnetic_order": "antiferromagnetic", "kind_of_order_is_decided_in_this_method": false}, "notes_on_the_results": {"notes": ["In the calculated order, spins are opposed in all of the Co–Co pairs at 5.08 Å and in 2/3 at 5.32 Å. The real crystal's pattern can be another.", "It isn't an altermagnet, since a translation takes one spin's atoms to the other's, which makes the two spins' bands the same at every k-point. None of the orders that were searched is one.", "The remaining notes are on the crystal's structure and ground state.", "The magnetic order is undecided, since the lowest states are too close to rank with confidence."]}}